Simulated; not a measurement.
{"formula": "SrMgSi", "space_group": "Pnma", "property": "point defect", "of": {"defect": "Sr vacancy"}, "method": {"name": "r²SCAN supercell at one k-point, searched from several starting structures in PBEsol, corrected for its size, and set against HSE06's band edges", "program": "VASP 6.6.1, with our DFT code for the band edges and the permittivity, and pydefect 0.10.1 for the correction"}, "notes": ["Charges from +2 to −2 were calculated, in a supercell of 48 atoms whose images lie 11.5 Å apart. There, at one mean-value k-point, away from Γ, VASP relaxed 16 defect structures with PBEsol, and then, with r²SCAN, the best at each charge that the defect held. A relaxation stops, often at its first step in the second functional, once it is predicted to gain under 4 meV more in the first or 8 meV in the second, and that gain is counted. One that runs out of steps may have up to 50 meV left. The size correction (after Kumagai and Oba) uses a static permittivity of 24 to 30 by axis, from our DFT code's perturbation theory with r²SCAN. That functional gives this crystal a direct gap of only 0.27 eV, so the permittivity is a rough one, from a coarse k-mesh that avoids the points of high symmetry.", "Aligned by the mean electrostatic potential, HSE06's valence-band top lies 0.16 eV below r²SCAN's, and its conduction-band bottom 0.04 eV below r²SCAN's, whose gap is 0.23 eV with the supercell's settings. Unless it is said below, a deep level stays put while those edges move, so its depth changes by that edge's shift.", "At a charge of 0 or above, the vacancy's holes can bond the anions around it in many ways. So further starting structures brought those anions together, or moved one towards the empty site. The most promising new structures, if any, were also relaxed in r²SCAN, and count where it finds them clearly lower. A still lower one isn't ruled out.", "The remaining notes are on the crystal's structure and ground state.", "A real form can lie above another if it is made at high pressure or temperature. DFT can also misrank two forms, as r²SCAN puts rutile above anatase, and hcp Co above bcc."], "caution": "Some of these results are doubtful; see the notes after them.", "values": {"host_band_gap_eV": 0.35, "stable_charges": [0, -1, -2], "transition_levels": [{"charges": "0/-1", "above_valence_band_eV": 0.01, "below_conduction_band_eV": 0.35, "kind": "shallow acceptor"}, {"charges": "-1/-2", "above_valence_band_eV": 0.03, "below_conduction_band_eV": 0.32, "kind": "shallow acceptor"}], "formation_energy_with_fermi_level_at_valence_band_top_eV": {"0": 1.93, "-1": 1.94, "-2": 1.97}, "formation_energy_with_fermi_level_in_mid_gap_eV": 1.61, "growth_for_these_energies": {"favours_the_defect": "most", "chemical_potentials_from_elements_at_0_K_eV": {"Sr": -0.88}, "in_equilibrium_with": ["solid SrMg₂Si₂ (structure by analogy)"]}, "opposite_growth": {"chemical_potentials_from_elements_at_0_K_eV": {"Sr": -0.11}, "in_equilibrium_with": ["solid SrMg₂ from the Materials Project", "solid Sr₂Si from the Materials Project"], "adds_to_formation_energy_eV": 0.77}}, "structure": {"cell": {"a": 7.82, "b": 4.597, "c": 8.476}, "sites": [["Sr", "4c", 0.0139, 0.25, 0.1843], ["Mg", "4c", 0.1427, 0.25, 0.5646], ["Si", "4c", 0.2824, 0.25, 0.8923]], "relaxed_in": "r²SCAN", "starting_structure": "a calculated one from the Materials Project"}, "ground_state": {"method": "r²SCAN", "program": "our DFT code", "energy_above_hull_meV_per_atom": 12, "magnetic_order": "none"}, "notes_on_the_results": {"notes": ["The level (0/−1) is shallow: no deeper state of its hole was found by a search that began in PBEsol, and a hydrogen-like model with a calculated band mass of 0.37 free-electron masses binds it by under 0.01 eV. The level (−1/−2) is shallow: no deeper state of its hole was found by a search that began in PBEsol, and a hydrogen-like model with a calculated band mass of 0.37 free-electron masses binds it by roughly 0.03 eV.", "At a charge of −2, its 5 nearest Si (at first 3.25 to 3.33 Å away) move about 0.1 Å outwards, its 6 nearest Mg (at first 3.36 to 3.68 Å away) move about 0.15 Å inwards, and its 2 nearest Sr (at first 3.88 Å away) move about 0.2 Å inwards.", "With the Fermi level at the valence-band top, the formation energy is 3.69 eV at a charge of +2 and 3.73 eV at +1. By these runs those charges are never stable, and in a larger cell the defect may not keep them.", "The remaining notes are on the crystal's structure and ground state.", "The crystal lies 12 meV per atom above another structure of this formula, one built by analogy with a form of BaMgSi, in space group P4/nmm.", "In r²SCAN, a gap as narrow as this crystal's is often half the real one, or less."], "on_the_method": {"known_error": "This sort of defect wasn't checked systematically, but donors' levels deeper than 0.1 eV were 0.4 eV from measured ones on average, and anion vacancies' 0.6 eV; formation energies were 0.5 eV off for Schottky and Frenkel pairs, nearly all in halides, and a like calculation of neutral oxygen vacancies was 0.8 eV off."}}, "run_times": {"this_property": ["Our DFT code, r²SCAN single point (12 atoms, 45 k-points): 5 s on 4 vCPUs (AMD EPYC).", "Our DFT code, HSE06 single point with band energies, 2 runs (12 atoms, 54 k-points, bands at 4 k-points): 80 to 91 s each on 16 vCPUs (Intel Xeon).", "Our DFT code, r²SCAN single point with band energies (12 atoms, 72 k-points, bands at 4 k-points): 7 s on 4 vCPUs (AMD EPYC).", "Our DFT code, r²SCAN DFPT permittivity and Born charges with their ground state (12 atoms, 45 k-points): 98 s on 16 vCPUs (Intel Xeon).", "Our DFT code, r²SCAN DFPT Γ-point phonons with their ground state (12 atoms, 45 k-points): 7.0 min on 16 vCPUs (Intel Xeon).", "pydefect, finite-size charge corrections, 14 runs: 1 to 3 s each on 4 vCPUs, summing to 31 s.", "Its runs, timed or not, include those on the perfect crystal, and any on an element, but not those behind its hull of competing phases."]}}